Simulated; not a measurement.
{"formula": "Li6CdIn", "space_group": "Amm2", "property": "Bader charges", "method": {"name": "r²SCAN, with Bader's analysis of an all-electron density by linearised augmented plane waves (LAPW), on the structure that was relaxed by PAW", "program": "The DFT code, after a first analysis in the DFT code", "known_error": "LAPW is used since a first analysis by PAW showed a very flat density between the atoms. There a small change of the density can create, remove or multiply the electrons outside the atoms, and the DFT code warns that even a small error or strain can change an atom's charge by over 1 e. We give no figure for LAPW's own error, and these values are for one functional, one volume and one k-mesh, and for its default basis. A larger basis can still change or remove a faint maximum."}, "notes": ["A Bader charge is not an oxidation state: in a salt it's usually smaller, and in an alloy it also counts how the atoms share the space.", "Our own script averages the atoms' charges, and gives any maximum of the density on a bond between two like atoms of a non-metal or metalloid to those atoms.", "Electrons between the atoms, as in an electride, count as an atom's unless the density has a maximum there."], "values": {"mean_charges_e": {"Li": 0.84, "Cd": -2.33, "In": -2.66}, "mean_basin_volumes_Å3": {"Li": 4.2, "Cd": 57.9, "In": 62.2}, "electrons_outside_the_atoms_per_formula_unit": 0.03}, "structure": {"cell": {"a": 4.724, "b": 6.534, "c": 9.474}, "sites": [["Li", "2a", 0, 0, 0], ["Li", "2b", 0.5, 0, 0.3071], ["Li", "4d", 0, 0.2386, 0.2776], ["Li", "4e", 0.5, 0.2428, 0.0381], ["Cd", "2a", 0, 0, 0.5406], ["In", "2b", 0.5, 0, 0.7801]], "relaxed_in": "r²SCAN", "starting_structure": "a calculated one from the Alexandria database"}, "ground_state": {"method": "r²SCAN", "program": "dft", "energy_above_hull_meV_per_atom": 13, "magnetic_order": "none"}, "notes_on_the_results": {"notes": ["The density has maxima away from the nuclei, whose 0.03 electrons per formula unit belong to no atom.", "The cell's one such maximum is faint: on the way to a nearby nucleus the density falls by only 0.018%. The charges of a formula unit's atoms add up to the electrons outside the atoms, and so depend on it too.", "A run by PAW on the same build, with a cutoff of 700 eV, has 0.03 electrons per formula unit outside the atoms, and the same charges within 0.01 e."]}, "run_times": {"this_property": ["r²SCAN single point with Bader charges (8 atoms, 648 k-points): 33 s on 4 vCPUs (Intel Xeon).", "r²SCAN all-electron LAPW single point with Bader charges (8 atoms, 648 k-points): 84 s on 4 vCPUs (Intel Xeon).", "r²SCAN single point with Bader charges (8 atoms, 648 k-points, 700 eV cutoff): 31 s on 4 vCPUs (Intel Xeon).", "Together these used 9.9 vCPU-minutes."]}}